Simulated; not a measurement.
{"series": "surface segregation, as the face changes (dopant: N; crystal: Si; cover: Cl)", "what_changes": "the face", "about": "These values are gathered from the members' own records, and the series may have further members that aren't given here. A pair of members is compared in the methods that have both. The methods disagree on it if two put it in opposite orders, each by more than any stated margin, and it's otherwise too close to tell if one is within that margin. Signs are counted likewise. A percentage is null where the mean size is within the margin. Agreement between methods doesn't show that they're right.", "quantities": [{"quantity": "the segregation energy from a deep layer to the lowest site in the second outermost layer of the atoms that it replaces, with any cover left in place, in eV", "methods_and_checks": ["Plane-wave PAW DFT on slabs in the DFT code, with no zero-point terms. The structures were relaxed with r²SCAN+rVV10, and any other method is a single point on those. This sort of step missed our check against measurements. Against 6 measured segregation enthalpies on Si(001) and Ge(001), r²SCAN+rVV10 was off by 0.29 eV on average (53% of their mean size), and too low in 4. On the same structures the error was 0.30 eV (53%) in HSE06-D3(BJ), 0.26 eV (47%) in rev-vdW-DF2, 0.28 eV (51%) in RPBE. Of 9 differences over 0.3 eV between those cases, r²SCAN+rVV10 had the right sign in 8, and was off by 0.39 eV (72%) on average. The references are all one laboratory's, from growth that may not have reached equilibrium, and no compound was checked. RPBE has no dispersion term, so can put a state that dispersion binds, as it does a large adsorbed molecule, far too high. The methods' agreement is therefore also counted without it. "], "members": [{"member": "(001)-2×1", "note": "Its own record lists a doubt.", "r²SCAN+rVV10": -0.85, "HSE06-D3(BJ)": -0.9, "rev-vdW-DF2": -0.74, "RPBE": -0.74}, {"member": "(110)", "note": "Its own record lists a doubt. The program warned of one of its states in HSE06-D3(BJ).", "r²SCAN+rVV10": -0.74, "HSE06-D3(BJ)": -0.71, "rev-vdW-DF2": -0.8, "RPBE": -0.61}], "agreement": {"margin": 0.03, "all methods but RPBE": {"on_each_member's_sign": {"agree": 2, "disagree": 0}, "on_each_pair's_order": {"agree": 0, "disagree": 1}}, "all methods": {"on_each_member's_sign": {"agree": 2, "disagree": 0}, "on_each_pair's_order": {"agree": 0, "disagree": 1}}, "HSE06-D3(BJ) against r²SCAN+rVV10": {"on_each_member's_sign": {"agree": 2, "disagree": 0}, "on_each_pair's_order": {"agree": 1, "disagree": 0}, "mean_difference": -0.01, "mean_absolute_difference_as_percent_of_the_mean_size": 5.0, "mean_absolute_difference_in_changes_between_members_as_percent_of_their_mean_size": 72.7}, "rev-vdW-DF2 against r²SCAN+rVV10": {"on_each_member's_sign": {"agree": 2, "disagree": 0}, "on_each_pair's_order": {"agree": 0, "disagree": 1}, "mean_difference": 0.025, "mean_absolute_difference_as_percent_of_the_mean_size": 10.7, "mean_absolute_difference_in_changes_between_members_as_percent_of_their_mean_size": 154.5}, "RPBE against r²SCAN+rVV10": {"on_each_member's_sign": {"agree": 2, "disagree": 0}, "on_each_pair's_order": {"agree": 1, "disagree": 0}, "mean_difference": 0.12, "mean_absolute_difference_as_percent_of_the_mean_size": 15.1, "mean_absolute_difference_in_changes_between_members_as_percent_of_their_mean_size": 18.2}}}, {"quantity": "the segregation energy from a deep layer to a bare top site, whose covering atom goes to the gas as half a molecule, in eV", "methods_and_checks": ["Plane-wave PAW DFT on slabs in the DFT code, with no zero-point terms. The structures were relaxed with r²SCAN+rVV10, and any other method is a single point on those. This sort of step missed our check against measurements. Against 6 measured segregation enthalpies on Si(001) and Ge(001), r²SCAN+rVV10 was off by 0.29 eV on average (53% of their mean size), and too low in 4. On the same structures the error was 0.30 eV (53%) in HSE06-D3(BJ), 0.26 eV (47%) in rev-vdW-DF2, 0.28 eV (51%) in RPBE. Of 9 differences over 0.3 eV between those cases, r²SCAN+rVV10 had the right sign in 8, and was off by 0.39 eV (72%) on average. The references are all one laboratory's, from growth that may not have reached equilibrium, and no compound was checked. RPBE has no dispersion term, so can put a state that dispersion binds, as it does a large adsorbed molecule, far too high. The methods' agreement is therefore also counted without it. "], "members": [{"member": "(001)-2×1", "note": "Its own record lists a doubt.", "r²SCAN+rVV10": 0.24, "HSE06-D3(BJ)": 0.24, "rev-vdW-DF2": 0.16, "RPBE": -0.28}, {"member": "(110)", "note": "Its own record lists a doubt.", "r²SCAN+rVV10": -1.17, "HSE06-D3(BJ)": -1.25, "rev-vdW-DF2": -1.2, "RPBE": -1.83}], "agreement": {"margin": 0.03, "all methods but RPBE": {"on_each_member's_sign": {"agree": 2, "disagree": 0}, "on_each_pair's_order": {"agree": 1, "disagree": 0}}, "all methods": {"on_each_member's_sign": {"agree": 1, "disagree": 1}, "on_each_pair's_order": {"agree": 1, "disagree": 0}}, "HSE06-D3(BJ) against r²SCAN+rVV10": {"on_each_member's_sign": {"agree": 2, "disagree": 0}, "on_each_pair's_order": {"agree": 1, "disagree": 0}, "mean_difference": -0.04, "mean_absolute_difference_as_percent_of_the_mean_size": 5.7, "mean_absolute_difference_in_changes_between_members_as_percent_of_their_mean_size": 5.7}, "rev-vdW-DF2 against r²SCAN+rVV10": {"on_each_member's_sign": {"agree": 2, "disagree": 0}, "on_each_pair's_order": {"agree": 1, "disagree": 0}, "mean_difference": -0.055, "mean_absolute_difference_as_percent_of_the_mean_size": 7.8, "mean_absolute_difference_in_changes_between_members_as_percent_of_their_mean_size": 3.5}, "RPBE against r²SCAN+rVV10": {"on_each_member's_sign": {"agree": 1, "disagree": 1}, "on_each_pair's_order": {"agree": 1, "disagree": 0}, "mean_difference": -0.59, "mean_absolute_difference_as_percent_of_the_mean_size": 83.7, "mean_absolute_difference_in_changes_between_members_as_percent_of_their_mean_size": 9.9}}}]}